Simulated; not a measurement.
{"formula": "K2MnF6", "space_group": "Fm-3m", "property": "surface energy and band edges", "of": {"face": "(1 1 0)", "termination": "2 F, with K2MnF2 at 1.28 Å beneath it as cut"}, "method": {"name": "r²SCAN+U (U = 1.7 eV on Mn) on a slab, with HSE06 for the band edges that are marked so", "program": "dft", "known_error": "Magnets with a gap are untested, and on ten faces of other crystals ionisation energies were on average 0.8 eV too low in r²SCAN and 0.4 eV off in HSE06, and up to 1.7 and 1.1 too low. No slab in those tests had a U."}, "notes": ["The slab was started in the crystal's magnetic order, and no other was tried at the face.", "The band edges are the crystal's own, and leave out the face's states in the gap.", "The moments are sizes, for each element's outermost atoms, however deep those lie. Each is within a sphere whose radius is about 0.4 of its atom's shortest bond, so a change in that bond at the face changes the value by that alone.", "The cut breaks 25.7 K–F (2.88 Å) bonds per nm², for the two new faces together.", "With a U, the d or f electrons at a face may have several states, and no other was sought.", "The slab is bare and stoichiometric. A learned potential (PET-OMat) chose its cut and starting positions, from which r²SCAN+U relaxed it, with its middle held. A reconstruction may have been missed.", "The remaining notes are on the crystal's structure and ground state.", "In our tests on five chlorides and bromides, the gap in r²SCAN with a U was up to 1.5 eV too narrow. We have tested no fluoride, whose gap may be several eV too narrow.", "r²SCAN+U can choose the wrong magnetic order, or give one to a crystal that really has none."], "caution": "The crystal's structure or ground state is in some doubt; see the notes after the results.", "values": {"surface_energy_J_per_m2": 0.21, "ionisation_energy_eV": 9.06, "electron_affinity_eV": 4.92, "ionisation_energy_hse06_eV": 10.3, "electron_affinity_hse06_eV": 4.53, "gap_at_face_eV": 3.78, "filled_surface_states_above_valence_top_eV": 0.35, "tensile_surface_stress_averaged_over_directions_N_per_m": 0.0, "outer_atoms_move_out_from_slab_middle_A": {"F": -0.12}, "moment_within_spheres_of_topmost_atoms_μB": {"Mn": 2.48}, "their_moment_within_spheres_in_the_crystal_μB": {"Mn": 2.5}}, "structure": {"cell": {"a": 8.123}, "sites": [["K", "8c", 0.25, 0.25, 0.25], ["Mn", "4a", 0, 0, 0], ["F", "24e", 0.2228, 0, 0]], "relaxed_in": "r²SCAN+U (U = 1.7 eV on Mn)", "starting_structure": "a calculated one from the Materials Project", "slab": {"atoms": 54, "thickness_A": 17.2, "surface_cell": {"a": 5.74, "b": 8.12, "gamma": 90.0}}}, "ground_state": {"method": "r²SCAN+U", "program": "dft", "energy_above_hull_meV_per_atom": 5, "magnetic_order": "antiferromagnetic", "kind_of_order_is_decided_in_this_method": false}, "notes_on_the_results": {"notes": ["The remaining notes are on the crystal's structure and ground state.", "The crystal lies 5 meV per atom above another structure of this formula, one built by analogy with a form of K₂TcF₆, in space group P-3m1.", "The magnetic order is undecided, since the lowest states are too close to rank with confidence.", "The gap depends on the order: in r²SCAN+U and on the same k-points, another state, with a net moment of 3.0 μB per formula unit, has a gap that is 0.08 eV narrower."]}, "run_times": {"this_property": ["The learned potential PET-OMat, first guess at the structure, which DFT may not use (18 atoms): 9 s on 4 vCPUs (AMD EPYC).", "The learned potential PET-OMat, screening and relaxations of candidate slabs, 5 runs: from 7 s (at most 96 atoms) to 4.7 min (at most 96 atoms, 6 faces) on 16 vCPUs, summing to 13 min.", "r²SCAN+U relaxation in a fixed cell, 6 runs (spin-polarised, cell with vacuum): from 28 s (36 atoms, 6 k-points, 4 steps) to 5.2 min (162 atoms, 3 k-points, 5 steps) on 16 vCPUs (AMD EPYC), summing to 11 min.", "r²SCAN+U single point, 8 runs (spin-polarised, cell with vacuum): from 13 s (54 atoms, 6 k-points) to 3.7 min (162 atoms, 4 k-points) on 16 vCPUs (AMD EPYC), summing to 10 min.", "r²SCAN+U single point, 4 runs (spin-polarised): from 14 s (18 atoms, 60 k-points) to 50 s (36 atoms, 6 k-points, cell with vacuum) on 4 vCPUs (AMD EPYC), summing to 1.7 min.", "r²SCAN+U single point with band energies, 3 runs (spin-polarised, cell with vacuum): from 71 s (54 atoms, 12 k-points, bands at 22 k-points) to 12 min (162 atoms, 4 k-points, bands at 13 k-points) on 16 vCPUs, summing to 15 min.", "r²SCAN+U single point with band energies (18 atoms, 32 k-points, bands at 1 k-point, spin-polarised): 12 s on 4 vCPUs (AMD EPYC).", "HSE06 single point with band energies (18 atoms, 32 k-points, bands at 1 k-point, spin-polarised): 28 s on 16 vCPUs (AMD EPYC).", "HSE06 single point, 3 runs (spin-polarised, cell with vacuum): from 86 s (36 atoms, 6 k-points) to 15 min (108 atoms, 3 k-points) on 16 vCPUs (AMD EPYC), summing to 20 min.", "Together these used 19 vCPU-hours.", "These runs were for 3 cuts of its faces together."]}}